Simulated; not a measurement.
{"formula": "Mo12NiSi3", "space_group": "Pmmm", "property": "Bader charges", "method": {"name": "r²SCAN, with Bader's analysis of the density", "program": "our DFT code", "known_error": "In our tests on over 100 crystals, our DFT code's and VASP's mean charges of an element differed by 0.01 e in the median, and by about 0.3 e at most, in perchlorates, where our DFT code's match a calculation with all the electrons."}, "notes": ["A Bader charge is not an oxidation state: in a salt it's usually smaller, and in an alloy it also counts how the atoms share the space.", "Our own script averages the atoms' charges, and gives any maximum of the density on a bond between two like atoms of a non-metal or metalloid to those atoms.", "Electrons between the atoms, as in an electride, count as an atom's unless the density has a maximum there."], "values": {"mean_charges_e": {"Mo": 0.21, "Ni": -0.57, "Si": -0.64}, "mean_basin_volumes_Å3": {"Mo": 14.7, "Ni": 12.7, "Si": 14.6}}, "structure": {"cell": {"a": 4.877, "b": 4.878, "c": 9.762}, "sites": [["Mo", "2m", 0, 0.2471, 0], ["Mo", "2n", 0, 0.2513, 0.5], ["Mo", "2s", 0.5, 0, 0.1256], ["Mo", "2s", 0.5, 0, 0.3752], ["Mo", "4x", 0.2492, 0.5, 0.249], ["Ni", "1f", 0.5, 0.5, 0], ["Si", "1h", 0.5, 0.5, 0.5], ["Si", "2q", 0, 0, 0.2496]], "relaxed_in": "r²SCAN", "starting_structure": "a calculated one from the Materials Project"}, "ground_state": {"method": "r²SCAN", "program": "our DFT code", "energy_above_hull_meV_per_atom": 18, "magnetic_order": "none"}, "run_times": {"this_property": ["Our DFT code, r²SCAN single point with Bader charges (16 atoms, 392 k-points): 20 s on 16 vCPUs (AMD EPYC)."]}}